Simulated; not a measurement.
{"formula": "Bi2(SeO3)2(SeO4)", "space_group": "C2/c", "property": "surface energy and band edges", "of": {"face": "(3 1 0)", "termination": "Bi, with BiO3 at 0.37 Å beneath it as cut"}, "method": {"name": "r²SCAN on a slab, with HSE06 for the band edges that are marked so", "program": "dft", "known_error": "In our tests on ten faces, ionisation energies were on average 0.4 eV off in HSE06 and 0.8 in r²SCAN, and up to 1.1 and 1.7 too low (MgO), and seven faces' affinities 0.3 and 0.4 eV off on average, and up to 0.9 and 1.2; the surface energy is untested."}, "notes": ["The band edges are the crystal's own, and leave out the face's states in the gap.", "The cut breaks 5.5 Bi–O (2.28 to 2.55 Å) bonds per nm², besides 3.7 Bi–O (2.71 to 2.88 Å) contacts, for the two new faces together.", "The slab is bare and stoichiometric. A learned potential (PET-OMat) chose its cut and starting positions, from which r²SCAN relaxed it, with its middle held. A reconstruction may have been missed.", "The remaining notes are on the crystal's structure and ground state.", "With spin–orbit coupling a gap in r²SCAN is usually too narrow, so it needn't be nearer the real one than the gap without."], "caution": "Some of these results are doubtful; see the notes after them.", "structure": {"cell": {"a": 15.994, "b": 7.568, "c": 8.089, "beta": 112.99}, "sites": [["Bi", "8f", 0.18, 0.1536, 0.1505], ["Se", "4e", 0, 0.8911, 0.25], ["Se", "8f", 0.1261, 0.4271, 0.4675], ["O", "8f", 0.0196, 0.2282, 0.9318], ["O", "8f", 0.0927, 0.0121, 0.305], ["O", "8f", 0.1294, 0.3747, 0.2654], ["O", "8f", 0.1914, 0.2711, 0.6112], ["O", "8f", 0.2053, 0.3995, 0.0185]], "relaxed_in": "r²SCAN", "starting_structure": "a measured one from the Crystallography Open Database", "slab": {"atoms": 150, "thickness_A": 20.6, "surface_cell": {"a": 8.09, "b": 13.89, "gamma": 103.0}}}, "values": {"surface_energy_J_per_m2": 0.28, "ionisation_energy_eV": 6.76, "electron_affinity_eV": 2.7, "ionisation_energy_hse06_eV": 7.36, "electron_affinity_hse06_eV": 2.37, "gap_at_face_eV": 3.79, "empty_surface_states_below_conduction_bottom_eV": 0.26, "tensile_surface_stress_averaged_over_directions_N_per_m": 0.2, "outer_atoms_move_out_from_slab_middle_A": {"Bi": -0.47}}, "ground_state": {"method": "r²SCAN", "program": "dft", "energy_above_hull_meV_per_atom": 0, "magnetic_order": "none"}, "notes_on_the_results": {"notes": ["Relaxing moves O atoms by up to 1.8 Å, so the values are of a face that has rearranged, and may no longer end as it was cut.", "The values leave out spin–orbit coupling, which takes the crystal's gap from 4.06 to 3.65 eV, and can move both band edges.", "The remaining notes are on the crystal's structure and ground state.", "The ground state's band edges weren't searched for again with spin–orbit coupling, so its gap with that may be too wide.", "Without spin–orbit coupling, a wide gap in r²SCAN of an oxide of Bi is typically within about 10% of the measured edge of absorption."]}, "run_times": {"this_property": ["The learned potential PET-OMat, first guess at the structure, which DFT may not use (30 atoms): 15 s on 4 vCPUs (AMD EPYC).", "The learned potential PET-OMat, screening and relaxations of candidate slabs, 3 runs (at most 128 atoms): from 6.5 min (1 face) to 19 min (12 faces) on 16 vCPUs (AMD EPYC), summing to 33 min.", "r²SCAN relaxation in a fixed cell, 8 runs (cell with vacuum): from 39 s (60 atoms, 6 k-points, 10 steps) to 2.3 min (150 atoms, 4 k-points, 8 steps) on 16 vCPUs (AMD EPYC), summing to 9.2 min.", "r²SCAN single point, 12 runs (cell with vacuum): from 14 s (60 atoms, 9 k-points) to 70 s (150 atoms, 6 k-points) on 16 vCPUs (AMD EPYC), summing to 5.3 min.", "r²SCAN single point, 3 runs (30 atoms, 36 k-points): 15 to 33 s each on 4 vCPUs (AMD EPYC), summing to 80 s.", "r²SCAN single point with band energies, 4 runs (cell with vacuum): from 58 s (90 atoms, 9 k-points, bands at 16 k-points) to 3.0 min (150 atoms, 6 k-points, bands at 17 k-points) on 16 vCPUs (AMD EPYC), summing to 6.3 min.", "r²SCAN single point with band energies (30 atoms, 16 k-points, bands at 1 k-point): 13 s on 4 vCPUs (AMD EPYC).", "HSE06 single point with band energies (30 atoms, 16 k-points, bands at 3 k-points): 30 s on 16 vCPUs (AMD EPYC).", "HSE06 single point (90 atoms, 2 k-points, cell with vacuum): 38 min on 32 vCPUs (AMD EPYC).", "HSE06 single point, 3 runs (60 atoms, 4 k-points, cell with vacuum): 63 to 86 min each on 16 vCPUs (AMD EPYC), summing to 3.6 h.", "Together these used 93 vCPU-hours.", "These runs were for 4 cuts of its faces together."]}}